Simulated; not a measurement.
{"formula": "La2ZrFe9", "space_group": "R-3m", "property": "Bader charges", "method": {"name": "r²SCAN, with Bader's analysis of the density", "program": "our DFT code", "known_error": "In our tests on over 100 crystals, our DFT code's and VASP's mean charges of an element differed by 0.01 e in the median, and by about 0.3 e at most, in perchlorates, where our DFT code's match a calculation with all the electrons."}, "notes": ["Sites are numbered by element in the order of the structure's list, and are given only where an element's atoms differ by 0.05 e or more.", "A Bader charge is not an oxidation state: in a salt it's usually smaller, and in an alloy it also counts how the atoms share the space.", "Our own script averages the atoms' charges, and gives any maximum of the density on a bond between two like atoms of a non-metal or metalloid to those atoms.", "Electrons between the atoms, as in an electride, count as an atom's unless the density has a maximum there.", "The remaining notes are on the crystal's structure and ground state.", "r²SCAN puts the magnetic metals Cr, Fe and Co too low in energy beside many of their compounds, so one that has been made can seem unstable, most of all where that element is among its competing phases.", "r²SCAN can give a metal moments that are too large, or that the real one lacks, and can choose the wrong order."], "values": {"mean_charges_e": {"La": 0.92, "Zr": 1.55, "Fe": -0.38}, "charges_of_unlike_sites_e": {"Fe1": -0.48, "Fe2": -0.34, "Fe3": -0.37}, "mean_basin_volumes_Å3": {"La": 20.6, "Zr": 15.5, "Fe": 14.9}}, "structure": {"cell": {"a": 5.086, "c": 25.506}, "sites": [["La", "6c", 0, 0, 0.1401], ["Zr", "3a", 0, 0, 0], ["Fe", "3b", 0, 0, 0.5], ["Fe", "6c", 0, 0, 0.3328], ["Fe", "18h", 0.1645, 0.8355, 0.4107]], "relaxed_in": "r²SCAN", "starting_structure": "a guess, made by putting other elements into a known structure and scaling its cell"}, "ground_state": {"method": "r²SCAN", "program": "our DFT code", "energy_above_hull_meV_per_atom": 178, "magnetic_order": "ferrimagnetic"}, "run_times": {"this_property": ["Our DFT code, r²SCAN single point with Bader charges (12 atoms, 500 k-points, spin-polarised): 35 s on 16 vCPUs (AMD EPYC)."]}}